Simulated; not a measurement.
{"formula": "Sc8CoPt2", "space_group": "C2/m", "property": "electric field gradients and quadrupole couplings", "method": {"name": "r²SCAN", "program": "dft", "known_error": "These runs use the DFT code's usual PAW data, as the ground state did."}, "notes": ["The gradients are for atoms at rest. Vzz is the tensor's principal value of largest size. A coupling is the size of eQVzz/h, for the isotope's tabulated quadrupole moment Q (Stone, IAEA, INDC(NDS)-0833, 2021). A site's number counts its element's sites in the structure's order.", "Spin–orbit coupling is left out, which can move the gradients at and beside Pt. In our tests it moved some heavy elements' by next to nothing, and Bi's in Bi₂Se₃ by over half.", "We haven't compared a gradient at Pt with measurement, so the known error doesn't cover it.", "The gradients are those of the magnetic state, whose order, uneven filling of the orbitals or slight distortion can give a site a gradient or an asymmetry that the structure's symmetry forbids. Where it makes a site's atoms differ, the largest is given. An NQR line leaves out the hyperfine field of that order, which would split it.", "The remaining notes are on the crystal's structure and ground state.", "r²SCAN puts the magnetic metals Cr, Fe and Co too low in energy beside many of their compounds, so one that has been made can seem unstable, most of all where that element is among its competing phases.", "r²SCAN can give a metal moments that are too large, or that the real one lacks, and can choose the wrong order."], "caution": "Some of these results are doubtful; see the notes after them.", "values": {"sites": {"Sc1": {"Vzz_1e21_V_per_m2": 3.48, "asymmetry": 0.64, "isotope": "45Sc", "quadrupole_coupling_size_MHz": 18.5, "highest_NQR_line_MHz": 3.8}, "Sc2": {"Vzz_1e21_V_per_m2": -1.76, "asymmetry": 0.65, "isotope": "45Sc", "quadrupole_coupling_size_MHz": 9.35, "highest_NQR_line_MHz": 1.92}, "Sc3": {"Vzz_1e21_V_per_m2": -1.54, "asymmetry": 0.09, "isotope": "45Sc", "quadrupole_coupling_size_MHz": 8.18, "highest_NQR_line_MHz": 1.75}, "Sc4": {"Vzz_1e21_V_per_m2": -2.82, "asymmetry": 0.98, "isotope": "45Sc", "quadrupole_coupling_size_MHz": 15.0, "highest_NQR_line_MHz": 2.88}, "Co": {"Vzz_1e21_V_per_m2": -2.82, "asymmetry": 0.08, "isotope": "59Co", "quadrupole_coupling_size_MHz": 28.6, "highest_NQR_line_MHz": 6.13}, "Pt": {"Vzz_1e21_V_per_m2": -19.5, "asymmetry": 0.42, "Vzz_axis": "along b"}}}, "structure": {"cell": {"a": 15.87, "b": 4.69, "c": 6.348, "beta": 109.28}, "sites": [["Sc", "4i", 0.0976, 0, 0.4406], ["Sc", "4i", 0.163, 0, 0.9561], ["Sc", "4i", 0.3015, 0, 0.7081], ["Sc", "4i", 0.4726, 0, 0.2087], ["Co", "2a", 0, 0, 0], ["Pt", "4i", 0.3181, 0, 0.3064]], "relaxed_in": "r²SCAN", "starting_structure": "a guess, made by putting other elements into another crystal's structure, and relaxing or resizing it with learned potentials"}, "ground_state": {"method": "r²SCAN", "program": "dft", "energy_above_hull_meV_per_atom": 5, "magnetic_order": "ferrimagnetic"}, "notes_on_the_results": {"notes": ["By Löwdin's projections in the DFT code, Pt's d orbitals hold 8.93 electrons, and dxy + dx²−y² − (dxz + dyz)/2 − dz² is +0.03, with z along the axis of Vzz. These counts move charge from anions to cations, so they compare only between sites with like neighbours, and to about 0.03 electron. A positive imbalance makes Vzz more positive, but uneven p orbitals, which aren't counted, often outweigh it.", "The gradient at Pt is what is left of large parts that cancel.", "At Sc1, Sc2, Sc3, Sc4 and Co, a coarser mesh of k-points may change the gradient by up to a quarter, or by 0.04 × 10²¹ V/m² where it is small.", "Where the asymmetry is near 1, Vzz's sign and axis say little."]}, "run_times": {"this_property": ["r²SCAN single point with electric field gradients (11 atoms, 960 k-points, spin-polarised): 4.4 min on 16 vCPUs (Intel Xeon).", "r²SCAN single point with electric field gradients on a coarser k-mesh as a check (11 atoms, 432 k-points, spin-polarised): 60 s on 16 vCPUs (Intel Xeon).", "r²SCAN single point (11 atoms, 480 k-points, spin-polarised): 89 s on 16 vCPUs (AMD EPYC).", "Together these used 1.8 vCPU-hours."]}}